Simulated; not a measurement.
{"formula": "Hf4Nb2In3C3", "space_group": "C2/c", "property": "electric field gradients and quadrupole couplings", "method": {"name": "r²SCAN", "program": "dft", "known_error": "In our tests on 74 crystals, 83 quadrupole couplings of various elements lay typically 10% from the measured ones, and within 25% four times in five, though small ones can be far off."}, "notes": ["The gradients are for atoms at rest. Vzz is the tensor's principal value of largest size. A coupling is the size of eQVzz/h, for the isotope's tabulated quadrupole moment Q (Stone, IAEA, INDC(NDS)-0833, 2021). A site's number counts its element's sites in the structure's order.", "Spin–orbit coupling is left out, which can move the gradients at and beside Hf and In. In our tests it moved some heavy elements' by next to nothing, and Bi's in Bi₂Se₃ by over half."], "structure": {"cell": {"a": 9.796, "b": 5.661, "c": 14.994, "beta": 102.56}, "sites": [["Hf", "8f", 0.1119, 0.0804, 0.0854], ["Hf", "8f", 0.2201, 0.0847, 0.4145], ["Nb", "8f", 0.0586, 0.4157, 0.922], ["In", "4e", 0, 0.9022, 0.25], ["In", "8f", 0.1595, 0.4234, 0.2492], ["C", "4c", 0.25, 0.25, 0], ["C", "8f", 0.0829, 0.2509, 0.5]], "relaxed_in": "r²SCAN", "starting_structure": "a calculated one from the Open Quantum Materials Database"}, "values": {"sites": {"Hf1": {"Vzz_1e21_V_per_m2": 10.1, "asymmetry": 0.18, "isotope": "177Hf", "quadrupole_coupling_size_MHz": 825, "highest_NQR_line_MHz": 176}, "Hf2": {"Vzz_1e21_V_per_m2": 10.0, "asymmetry": 0.18, "isotope": "177Hf", "quadrupole_coupling_size_MHz": 816, "highest_NQR_line_MHz": 174}, "Nb": {"Vzz_1e21_V_per_m2": 5.28, "asymmetry": 0.25, "isotope": "93Nb", "quadrupole_coupling_size_MHz": 40.8, "highest_NQR_line_MHz": 6.77}, "In1": {"Vzz_1e21_V_per_m2": -23.2, "asymmetry": 0.14, "Vzz_axis": "at 39° to its shortest bond (to Hf)", "isotope": "115In", "quadrupole_coupling_size_MHz": 433, "highest_NQR_line_MHz": 72.0}, "In2": {"Vzz_1e21_V_per_m2": -23.2, "asymmetry": 0.13, "Vzz_axis": "at 38° to its shortest bond (to Hf)", "isotope": "115In", "quadrupole_coupling_size_MHz": 433, "highest_NQR_line_MHz": 72.1}, "C1": {"Vzz_1e21_V_per_m2": 0.26, "asymmetry": 0.36}, "C2": {"Vzz_1e21_V_per_m2": 0.18, "asymmetry": 0.63}}}, "ground_state": {"method": "r²SCAN", "program": "dft", "energy_above_hull_meV_per_atom": 0, "magnetic_order": "none"}, "notes_on_the_results": {"notes": ["By Löwdin's projections, In1's p orbital along the axis of Vzz holds 1.02 electrons, and the two across it 0.64 each on average; In2's p orbital along the axis of Vzz holds 1.03 electrons, and the two across it 0.64 each on average. These counts move charge from anions to cations, so they compare only between sites with like neighbours, and to about 0.03 electron. In our tests such counts followed large changes of a gradient, but not always those of about 10%.", "At Hf1, Hf2, Nb, C1 and C2, a coarser mesh of k-points may change the gradient by up to a quarter, or by 0.04 × 10²¹ V/m² where it is small."]}, "run_times": {"this_property": ["r²SCAN single point with electric field gradients, 2 runs (24 atoms): 55 s (225 k-points) and 1.9 min (484 k-points) on 16 vCPUs (Intel Xeon).", "r²SCAN single point (24 atoms, 225 k-points): 66 s on 16 vCPUs (Intel Xeon).", "Together these used 63 vCPU-minutes."]}}